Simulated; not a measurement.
{"formula": "Ba3Pd4Sn4", "space_group": "Immm", "property": "plasma frequency and Fermi velocity", "method": {"name": "r²SCAN", "program": "The DFT code and BoltzTraP2 26.3.1", "known_error": "In our tests on 28 metals, its plasma frequencies missed the measured ones by 13% in the median and were mostly too high, most of all in the magnets Fe and FeSn, at 1.7 and 2.6 times the measured."}, "notes": ["BoltzTraP2 interpolated the bands from 850 irreducible k-points. The sums over the Fermi surface are at 300 K, without spin–orbit coupling. The plasma frequency is Drude's, unscreened. All electrons are taken to have one mean free path λ, which isn't calculated. Correlations that make electrons heavier are left out."], "structure": {"cell": {"a": 4.694, "b": 4.78, "c": 27.048}, "sites": [["Ba", "2a", 0, 0, 0], ["Ba", "4j", 0.5, 0, 0.1457], ["Pd", "4i", 0, 0, 0.4494], ["Pd", "4j", 0.5, 0, 0.3012], ["Sn", "4i", 0, 0, 0.2496], ["Sn", "4j", 0.5, 0, 0.4009]], "relaxed_in": "r²SCAN", "starting_structure": "a calculated one from the Alexandria database"}, "values": {"plasma_frequency_eV": 3.45, "rms_fermi_velocity_1e5_m_per_s": 4.6, "resistivity_times_mean_free_path_1e-16_ohm_m2": 20.3, "lowest_plasma_frequency_eV": 2.49, "highest_plasma_frequency_eV": 4.05, "resistivity_times_mean_free_path_along_best_axis_1e-16_ohm_m2": 16.0, "resistivity_times_mean_free_path_along_worst_axis_1e-16_ohm_m2": 41.0}, "ground_state": {"method": "r²SCAN", "program": "dft", "energy_above_hull_meV_per_atom": 92, "magnetic_order": "none"}, "notes_on_the_results": {"notes": ["The plasma frequency is 4.05 eV along a, 3.62 along b and 2.49 along c, with a root mean square of 3.45. On their own k-mesh, these sums have 0.59 states per eV and atom at the Fermi level.", "The resistivity times λ is 16.0 × 10⁻¹⁶ Ω m² along a, 16.4 along b and 41.0 along c, with a harmonic mean of 20.3."]}, "run_times": {"this_property": ["r²SCAN single point with band energies, 7 runs (11 atoms, 144 k-points): from 17 s (bands at 128 k-points) to 61 s (bands at 850 k-points) on 16 vCPUs, summing to 3.5 min.", "BoltzTraP2, band interpolation and Boltzmann transport, 4 runs (11 atoms, 7 bands): from 4 s (57 irreducible k-points) to 8 s (850 irreducible k-points) on 4 vCPUs (AMD EPYC), summing to 22 s.", "Together these used 57 vCPU-minutes."]}}